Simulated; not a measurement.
{"formula": "CaY2O4", "space_group": "Cmcm", "property": "phonon spectrum", "method": {"name": "harmonic phonons by finite displacements in r²SCAN", "program": "The DFT code for the forces and phonopy 4.13 for the interpolation, with our own scripts for the force constants and sums", "known_error": "In our tests of r²SCAN on insulators without moments, the highest optical frequency at Γ, without any longitudinal shift, was typically 1.3% from the measured one (91 crystals) and the entropy at 298 K 1.2% (62), with nine in ten within about 6 and 4%, but one soft polar mode was 30% too low."}, "notes": ["The force constants are from frozen waves at 6 distinct wavevectors, on a superlattice that is at least 6 Å across.", "The LO–TO splitting is from Born charges and ε∞ found by perturbation theory with r²SCAN.", "The optical frequencies at Γ are without the shift of the longitudinal modes.", "The sums over the modes are given whether or not the crystal survives to each temperature, and leave out anharmonicity and thermal expansion.", "An instability between the calculated wavevectors could be missed, as could a weak one to a uniform strain.", "The Debye temperature is that of a Debye spectrum with the same mean frequency, and can lie far from the usual one, which rests on the sound waves.", "The dispersion's lines are in the reciprocal axes of the conventional cell, and run from Γ up to the wave that doubles the primitive cell. A point with * is interpolated, which is least sure for the lowest branches, and can make a real mode imaginary. At ζ = 0 the longitudinal modes have their shift for that direction. On a superlattice under 10 Å across, a low mode with * can be off by half or more, as one was in our test of HfVGe. Here the interpolation may well make the lowest modes too soft.", "Wavevectors q are in the reciprocal axes of the conventional cell. After ≡ comes the shortest equivalent one.", "The remaining notes are on the crystal's structure and ground state.", "The gap in r²SCAN is typically 20 to 30% too narrow, by our tests."], "caution": "Some of these results are doubtful; see the notes after them.", "structure": {"cell": {"a": 3.299, "b": 10.991, "c": 10.884}, "sites": [["Ca", "4c", 0, 0.1122, 0.25], ["Y", "8f", 0, 0.3677, 0.0745], ["O", "4a", 0, 0, 0], ["O", "4c", 0, 0.4673, 0.25], ["O", "8f", 0, 0.2673, 0.6133]], "relaxed_in": "r²SCAN", "starting_structure": "a calculated one from the Materials Project"}, "values": {"has_imaginary_modes": false, "highest_frequency_cm-1": 615, "optical_frequencies_at_gamma_cm-1": [33, 47, 108, 113, 121, 125, 135, 155, 162, 165, 191, 205, 227, 258, 265, 275, 280, 296, 300, 301, 312, 317, 326, 346, 346, 355, 364, 371, 373, 377, 392, 405, 419, 451, 493, 517, 555, 558, 603], "highest_longitudinal_frequency_at_gamma_cm-1": 615, "frequencies_at_zone_boundary_cm-1": {"q = (0, 0, 1/2)": [24, 24, 56, 56, 96, 96, 110, 110, 124, 124, 153, 153, 199, 199, 213, 213, 262, 262, 277, 277, 307, 307, 310, 310, 326, 326, 351, 351, 367, 367, 375, 375, 405, 405, 412, 412, 505, 505, 549, 549, 610, 610], "q = (1/2, 1/2, 0)": [63, 99, 123, 127, 136, 150, 165, 166, 175, 190, 200, 210, 252, 252, 257, 259, 270, 276, 280, 295, 310, 315, 332, 337, 346, 365, 365, 373, 381, 382, 389, 396, 415, 420, 421, 430, 432, 441, 494, 510, 541, 564], "q = (1, 0, 0) ≡ (0, 1, 0)": [65, 76, 78, 83, 108, 113, 115, 119, 121, 124, 126, 133, 179, 192, 211, 212, 225, 266, 271, 296, 299, 300, 307, 310, 318, 323, 330, 352, 354, 356, 371, 376, 397, 397, 429, 432, 521, 521, 569, 580, 582, 587], "q = (1, 0, 1/2) ≡ (0, 1, 1/2)": [76, 76, 86, 86, 95, 95, 117, 117, 124, 124, 128, 128, 196, 196, 217, 217, 232, 232, 286, 286, 298, 298, 312, 312, 326, 326, 328, 328, 360, 360, 374, 374, 405, 405, 428, 428, 522, 522, 563, 563, 593, 593], "q = (1/2, 1/2, 1/2)": [79, 79, 130, 130, 141, 141, 170, 170, 175, 175, 208, 208, 253, 253, 256, 256, 274, 274, 287, 287, 315, 315, 335, 335, 355, 355, 371, 371, 378, 378, 394, 394, 414, 414, 426, 426, 438, 438, 498, 498, 555, 555]}, "dispersion_cm-1": {"(ζ, 0, 0)": {"ζ = 0": [0, 0, 0, 33, 47, 108, 113, 121, 125, 135, 155, 162, 165, 191, 205, 227, 258, 265, 280, 296, 300, 301, 311, 317, 326, 346, 346, 355, 364, 371, 373, 376, 392, 405, 419, 451, 493, 517, 555, 558, 595, 603], "ζ = 1/2*": [44, 112, 114, 130, 139, 159, 162, 167, 176, 178, 195, 223, 246, 250, 255, 260, 269, 279, 287, 289, 311, 314, 342, 350, 351, 354, 358, 366, 384, 384, 388, 391, 414, 421, 425, 428, 431, 435, 497, 511, 542, 564], "ζ = 1": [65, 76, 78, 83, 108, 113, 115, 119, 121, 124, 126, 133, 179, 192, 211, 212, 225, 266, 271, 296, 299, 300, 307, 310, 318, 323, 330, 352, 354, 356, 371, 376, 397, 397, 429, 432, 521, 521, 569, 580, 582, 587]}, "(0, ζ, 0)": {"ζ = 0": [0, 0, 0, 33, 47, 108, 113, 121, 125, 135, 158, 162, 165, 191, 216, 227, 258, 265, 275, 280, 300, 301, 312, 312, 317, 346, 346, 355, 364, 371, 373, 377, 392, 404, 419, 451, 493, 517, 552, 558, 602, 603], "ζ = 1/2*": [49, 57, 61, 85, 99, 103, 105, 113, 115, 118, 131, 149, 181, 191, 195, 238, 240, 279, 284, 289, 293, 300, 306, 308, 312, 340, 348, 348, 356, 371, 376, 377, 379, 394, 426, 443, 503, 529, 557, 567, 594, 597], "ζ = 1": [65, 76, 78, 83, 108, 113, 115, 119, 121, 124, 126, 133, 179, 192, 211, 212, 225, 266, 271, 296, 299, 300, 307, 310, 318, 323, 330, 352, 354, 356, 371, 376, 397, 397, 429, 432, 521, 521, 569, 580, 582, 587]}, "(0, 0, ζ)": {"ζ = 0": [0, 0, 0, 33, 72, 108, 113, 121, 125, 155, 162, 165, 173, 191, 205, 227, 259, 265, 275, 280, 296, 301, 312, 317, 326, 333, 346, 355, 364, 371, 373, 377, 392, 405, 419, 419, 493, 517, 543, 555, 603, 615], "ζ = 1/4*": [13, 31, 31, 50, 70, 109, 112, 122, 125, 133, 154, 164, 187, 195, 208, 223, 260, 264, 276, 279, 301, 302, 311, 315, 326, 330, 348, 354, 365, 370, 374, 376, 396, 407, 414, 418, 497, 513, 545, 553, 605, 614], "ζ = 1/2": [24, 24, 56, 56, 96, 96, 110, 110, 124, 124, 153, 153, 199, 199, 213, 213, 262, 262, 277, 277, 307, 307, 310, 310, 326, 326, 351, 351, 367, 367, 375, 375, 405, 405, 412, 412, 505, 505, 549, 549, 610, 610]}}, "density_of_states": {"bin_width_cm-1": 40, "percent_of_modes": [0, 4, 6, 10, 9, 7, 9, 10, 11, 13, 9, 2, 4, 4, 4, 0]}, "mean_frequency_cm-1": 300, "mean_frequency_by_element_cm-1": {"Ca": 197, "Y": 197, "O": 377}, "debye_temperature_of_the_mean_frequency_K": 575, "widest_gap_cm-1": 0, "zero_point_energy_meV_per_atom": 55.8, "vibrational_free_energy_meV_per_atom": {"50 K": 56, "100 K": 54, "200 K": 44, "298 K": 26, "600 K": -68, "1000 K": -249}, "vibrational_entropy_J_per_K_mol_atoms": {"50 K": 1.3, "100 K": 5.0, "200 K": 13.9, "298 K": 21.4, "600 K": 37.1, "1000 K": 49.5}, "isochoric_heat_capacity_J_per_K_mol_atoms": {"50 K": 2.9, "100 K": 8.6, "200 K": 17.0, "298 K": 20.6, "600 K": 23.7, "1000 K": 24.5}, "isochoric_specific_heat_at_298_K_J_per_g_K": 0.511, "mean_on_site_force_constant_N_per_m": {"Ca": 114, "Y": 251, "O": 145}, "rms_displacement_along_one_axis_at_298_K_Å": null, "rms_displacement_along_one_axis_at_0_K_Å": null, "rms_displacement_by_axis_at_298_K_Å": null}, "ground_state": {"method": "r²SCAN", "program": "dft", "energy_above_hull_meV_per_atom": 74, "magnetic_order": "none"}, "notes_on_the_results": {"notes": ["No mode is imaginary at the wavevectors that were calculated. Between them the interpolation dips to 12i cm⁻¹ in a few modes, which is probably its own error.", "The zone's boundary is listed only where a wave doubles the cell. The softest mode there has 71% of its kinetic energy on Y and 21% on O, and moves the atoms mostly along a.", "The spectrum has no gap wider than 6 cm⁻¹.", "The displacements are unsettled and may be far off, and the sums at 50 to 200 K are less sure than the rest, since they rest on the longest waves, which the interpolation makes too soft.", "The remaining notes are on the crystal's structure and ground state.", "Another structure of this formula, one from the Materials Project in space group Fd-3m, lies 17 meV per atom below the crystal."]}, "run_times": {"this_property": ["r²SCAN single point, 17 runs (14 atoms, 64 k-points): 15 to 24 s each on 4 vCPUs (AMD EPYC), summing to 5.1 min.", "r²SCAN single point, 46 runs (28 atoms, 32 k-points): 5 to 15 s each on 16 vCPUs, summing to 8.7 min.", "r²SCAN DFPT permittivity and Born charges with their ground state (14 atoms, 81 k-points, further k-points of its own for the field's response): 12 s on 16 vCPUs (AMD EPYC).", "phonopy, phonon spectrum and thermal properties from given force constants (14 atoms): 9 s on 4 vCPUs (Intel Xeon).", "phonopy, phonon density of states from given force constants (14 atoms): 4 s on 4 vCPUs (Intel Xeon).", "phonopy, phonon dispersion from given force constants (14 atoms): 1 s on 4 vCPUs (Intel Xeon).", "Together these used 2.7 vCPU-hours."]}}